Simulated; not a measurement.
{"formula": "InSb", "space_group": "F-43m", "property": "sound speeds, the Debye temperature, and rough estimates of the thermal conductivity", "method": {"name": "Christoffel's equation for sound, starting from the crystal as relaxed in vdW-DF-cx", "program": "VASP 6.6.1", "run_in": "vdW-DF-cx", "by_quantity": ["Debye temperature, longitudinal speed of sound, transverse speed of sound: vdW-DF-cx, from the elastic constants"], "in_general": "The elastic constants, from strained cells in the ground state's own method, give the speeds and the Debye temperature. Cahill's model gives the conductivity of a glass, and Slack's formula a rough one for the crystal, with no scattering calculated and the anharmonicity guessed from Poisson's ratio. In our test on 51 measured crystals, with r²SCAN's elastic constants, Slack's was typically off by a factor of 2.6, either way. The ground state's own program gives the stresses. Our own scripts fit the elastic constants to them, and apply the published formulas."}, "structure": {"cell": {"a": 6.535}, "sites": [["In", "4a", 0, 0, 0], ["Sb", "4c", 0.25, 0.25, 0.25]], "relaxed_in": "vdW-DF-cx", "starting_structure": "a measured one from the Crystallography Open Database"}, "values": {"longitudinal_sound_speed_of_a_polycrystal_in_km/s": 3.47, "shear_sound_speed_of_a_polycrystal_in_km/s": 1.87, "Debye_mean_of_the_sound_speeds_in_km/s": 2.07, "highest_sound_speed_in_any_direction_in_km/s": 3.69, "lowest_sound_speed_in_any_direction_in_km/s": 1.51, "acoustic_impedance_of_a_polycrystal_in_MRayl": 19.5, "Debye_temperature_from_the_elastic_constants_in_K": 189, "least_lattice_thermal_conductivity_at_300_K_by_Cahill's_model_in_W/(m_K)": 0.37, "lattice_thermal_conductivity_at_300_K_by_Slack's_formula_in_W/(m_K)": null}, "notes_on_the_results": {"notes": ["Sound, from the elastic constants by VASP's vdW-DF-cx: in a polycrystal 3.47 km/s lengthwise and 1.87 in shear, from a bulk modulus of 41.6 GPa, a shear modulus of 19.7 GPa and a density of 5.63 g/cm³. Its acoustic impedance is 19.5 MRayl.", "The three waves' speeds in km/s are 3.23, 2.16 and 2.16 along a. Over all directions they range from 1.51 to 3.69.", "Debye temperature: 189 K, from a mean speed of 2.07 km/s, which is over the single crystal's directions and weights the slowest waves most.", "Cahill's model gives 0.37 W/(m K) at 300 K for the conductivity that its lattice would have as a glass, which is roughly the least that it could have.", "In vdW-DF-cx it is a metal, whose electrons carry and scatter heat, so Slack's estimate is left out."]}, "run_times": {"this_calculation": ["The learned potential PET-OMat, finite-difference Hessian to precondition DFT's relaxation, 2 runs (2 atoms): 9 to 10 s each on 4 vCPUs (AMD EPYC).", "VASP, vdW-DF-cx relaxation in a fixed cell for the elastic constants, 2 runs (2 atoms, 18×18×18 k-mesh, 2 steps): 4.0 to 4.7 min each on 16 vCPUs (AMD EPYC).", "Together these used 2.3 vCPU-hours."]}}